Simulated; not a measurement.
{"formula": "Tl2ZrSeS2", "space_group": "P2_1/m", "property": "Bader charges", "method": {"name": "r²SCAN+rVV10, with Bader's analysis of the density", "program": "our DFT code", "known_error": "In our tests on over 100 crystals, our DFT code's and VASP's mean charges of an element differed by 0.01 e in the median, and by about 0.3 e at most, in perchlorates, where our DFT code's match a calculation with all the electrons."}, "notes": ["Sites are numbered by element in the order of the structure's list, and are given only where an element's atoms differ by 0.05 e or more.", "A Bader charge is not an oxidation state: in a salt it's usually smaller, and in an alloy it also counts how the atoms share the space.", "Our own script averages the atoms' charges, and gives any maximum of the density on a bond between two like atoms of a non-metal or metalloid to those atoms.", "The values leave out spin–orbit coupling.", "The remaining notes are on the crystal's structure and ground state.", "Without spin–orbit coupling, a narrow gap in r²SCAN+rVV10 of a compound of Sb, Te, Hg or Tl can be too wide as well as too narrow."], "values": {"mean_charges_e": {"Tl": 0.58, "Zr": 2.15, "Se": -0.96, "S": -1.17}, "charges_of_unlike_sites_e": {"S1": -1.13, "S2": -1.2}, "mean_basin_volumes_Å3": {"Tl": 29.3, "Zr": 12.9, "Se": 30.7, "S": 27.2}}, "structure": {"cell": {"a": 7.915, "b": 3.795, "c": 10.519, "beta": 97.72}, "sites": [["Tl", "2e", 0.0673, 0.25, 0.1526], ["Tl", "2e", 0.74, 0.25, 0.5029], ["Zr", "2e", 0.4185, 0.25, 0.8396], ["Se", "2e", 0.1259, 0.25, 0.6882], ["S", "2e", 0.4509, 0.25, 0.2786], ["S", "2e", 0.6876, 0.25, 0.0179]], "relaxed_in": "r²SCAN+rVV10", "starting_structure": "a calculated one, made by putting other elements into a structure from the Materials Project or the Crystallography Open Database and relaxing it with the learned potential PET-OMat"}, "ground_state": {"method": "r²SCAN+rVV10", "program": "our DFT code", "energy_above_hull_meV_per_atom": 0, "magnetic_order": "none"}, "run_times": {"this_property": ["Our DFT code, r²SCAN+rVV10 single point with Bader charges (12 atoms, 120 k-points): 10 s on 16 vCPUs (AMD EPYC)."]}}